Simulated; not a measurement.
{"formula": "Zr4PN3", "space_group": "P6_3/mmc", "property": "electric field gradients and quadrupole couplings", "method": {"name": "r²SCAN", "program": "dft", "known_error": "In our tests on 74 crystals, 83 quadrupole couplings of various elements lay typically 10% from the measured ones, and within 25% four times in five, though small ones can be far off."}, "notes": ["The gradients are for atoms at rest. Vzz is the tensor's principal value of largest size. A coupling is the size of eQVzz/h, for the isotope's tabulated quadrupole moment Q (Stone, IAEA, INDC(NDS)-0833, 2021). A site's number counts its element's sites in the structure's order."], "caution": "Some of these results are doubtful; see the notes after them.", "values": {"sites": {"Zr1": {"Vzz_1e21_V_per_m2": -1.12, "asymmetry": 0.0, "isotope": "91Zr", "quadrupole_coupling_size_MHz": 4.77, "highest_NQR_line_MHz": 1.43}, "Zr2": {"Vzz_1e21_V_per_m2": 1.29, "asymmetry": 0.0, "isotope": "91Zr", "quadrupole_coupling_size_MHz": 5.51, "highest_NQR_line_MHz": 1.65}, "P": {"Vzz_1e21_V_per_m2": -0.08, "asymmetry": 0.0}, "N1": {"Vzz_1e21_V_per_m2": -0.81, "asymmetry": 0.0, "Vzz_axis": "along c", "isotope": "14N", "quadrupole_coupling_size_MHz": 0.402, "highest_NQR_line_MHz": 0.301}, "N2": {"Vzz_1e21_V_per_m2": 0.08, "asymmetry": 0.0, "Vzz_axis": "along c", "isotope": "14N", "quadrupole_coupling_size_MHz": 0.039, "highest_NQR_line_MHz": 0.029}}}, "structure": {"cell": {"a": 3.322, "c": 22.679}, "sites": [["Zr", "4e", 0, 0, 0.1707], ["Zr", "4f", "1/3", "2/3", 0.0595], ["P", "2c", "1/3", "2/3", 0.25], ["N", "2a", 0, 0, 0], ["N", "4f", "1/3", "2/3", 0.6131]], "relaxed_in": "r²SCAN", "starting_structure": "a calculated one from the Open Quantum Materials Database"}, "ground_state": {"method": "r²SCAN", "program": "dft", "energy_above_hull_meV_per_atom": 85, "magnetic_order": "none"}, "notes_on_the_results": {"notes": ["By Löwdin's projections, N1's p orbital along the axis of Vzz holds 1.45 electrons, and the two across it 1.42 each on average; N2's p orbital along the axis of Vzz holds 1.41 electrons, and the two across it 1.41 each on average. These counts move charge from anions to cations, so they compare only between sites with like neighbours, and to about 0.03 electron. In our tests an imbalance of under 0.2 electron followed the gradient poorly.", "At Zr1, Zr2 and P, a coarser mesh of k-points may change the gradient by up to a quarter, or by 0.04 × 10²¹ V/m² where it is small."]}, "run_times": {"this_property": ["r²SCAN single point with electric field gradients, 2 runs (16 atoms): 6 s (1,083 k-points) and 13 s (675 k-points) on 16 vCPUs.", "r²SCAN single point (16 atoms, 675 k-points): 11 s on 16 vCPUs (Intel Xeon).", "Together these used 8.0 vCPU-minutes."]}}